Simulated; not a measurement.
{"formula": "AgCuRuF6", "space_group": "P4_2nm", "property": "refractive index and optical absorption", "method": {"name": "r²SCAN by independent particles, moved to HSE06's gap, without excitons, local fields, phonons or spin–orbit coupling", "program": "dft", "known_error": "Our tests don't cover a spectrum that fails its checks."}, "notes": ["The remaining notes are on the crystal's structure and ground state.", "r²SCAN can choose the wrong magnetic order, or give one to a crystal that really has none."], "caution": "Some of these results are doubtful; see the notes after them.", "structure": {"cell": {"a": 4.929, "c": 10.079}, "sites": [["Ag", "2a", 0, 0, 0], ["Cu", "2a", 0, 0, 0.3296], ["Ru", "2a", 0, 0, 0.6713], ["F", "4c", 0.1754, 0.1754, 0.518], ["F", "4c", 0.2098, 0.2098, 0.8115], ["F", "4c", 0.2239, 0.2239, 0.1788]], "relaxed_in": "r²SCAN", "starting_structure": "a calculated one from the Alexandria database"}, "values": {"refractive_index_at_589_nm": null, "onset_of_direct_absorption_at_1_per_μm_eV": null}, "ground_state": {"method": "r²SCAN", "program": "dft", "energy_above_hull_meV_per_atom": 77, "magnetic_order": "antiferromagnetic", "kind_of_order_is_decided_in_this_method": false}, "notes_on_the_results": {"notes": ["The unshifted direct gap is under 0.15 eV. The dipoles grow as one over that gap, and a shift doesn't shrink them, so the absorption near the edge can be far too high. So none of the figures in these notes is given as a value.", "Optical spectrum by independent particles, in the DFT code with r²SCAN, without excitons, local fields, phonons or spin–orbit coupling. Every transition is moved up by 0.73 eV, which makes the least direct gap 0.79 eV, as in HSE06. That is also its band gap, to within 0.02 eV.", "The transition across r²SCAN's least direct gap is forbidden or nearly so: its Kane energy 2|p|²/m is under 0.01 eV. No transition at that point up to 3.0 eV higher has a mean Kane energy of 1 eV. But absorption is strong just above that gap, from transitions at other k-points, so this one doesn't describe the edge, which is given no Kane energy.", "Averaged over polarisations, absorption reaches 1 per μm (10⁴ cm⁻¹) at 0.79 eV, which is 0.02 eV above the band gap of 0.78 eV, and 10 per μm at 0.79 eV. At 589 nm (2.10 eV) it is 8.7 per μm.", "The polarisations' onsets lie close together: their spread, from where one reaches 1 per μm to where all do, is 0.01 eV.", "Up to 8 eV, the mean ε₂, smoothed by 0.1 eV, has 6 peaks, of which the lowest in energy and the most prominent are 38 at 0.9 eV, 4.8 at 1.4 eV, 2.7 at 2.6 eV and 2.5 at 3.7 eV.", "With the ions held, the mean permittivity is 12.47 in the static limit, for a long-wave index of 3.53 and a birefringence of 1.532. At 589 nm the mean refractive index is 1.12 (0.82 across c and 1.68 along c), with a birefringence of 0.858. That photon's energy lies above the direct gap, so the index there is the real part of a complex one, and can change fast with the wavelength. The mean index rises by 0.6841 from 656 to 486 nm, for an Abbe number of 0.2, which doesn't count, since the crystal absorbs at or near those wavelengths.", "Sunlight (AM1.5G) offers 55.9 mA/cm² above the band gap of 0.78 eV, of which a film 500 nm thick on a mirror, with no reflection at its front, absorbs 54.7. With only the radiative loss of a perfect absorber with that gap, the film's efficiency would be 25.0%.", "The shift exceeds the gap that it corrects, so the strength of the absorption near the edge is uncertain. In a magnet one shift for all transitions is crude, and those within an ion's own shell, which colour many such crystals, are missing.", "The remaining notes are on the crystal's structure and ground state.", "The magnetic order is undecided, since the lowest states are too close to rank with confidence.", "Against the structure on which the magnetic orders were first compared, the lowest one's relaxation shifts atoms by up to 0.06 Å.", "Without a U, the gap in r²SCAN of a compound with moments on an open d shell can be several times too narrow.", "The ground state leaves out spin–orbit coupling, which is strong on Ru, and can change or remove the moments, and with them the order and any gap."]}, "run_times": {"this_property": ["HSE06 single point with band energies, 3 runs (36 atoms, 3×3×3 k-mesh, spin-polarised): from 1.9 min (bands at 5 k-points) to 2.1 min (bands at 6 k-points) on 32 vCPUs (AMD EPYC), summing to 5.9 min.", "PBEsol+U single point, 6 runs (36 atoms, 9 k-points, spin-polarised): 15 to 24 s each on 4 vCPUs (AMD EPYC), summing to 1.9 min.", "PBEsol+U search for the lowest filling of the orbitals (36 atoms, 9 k-points, spin-polarised, light settings): 4.4 min on 4 vCPUs (AMD EPYC).", "r²SCAN single point with independent-particle optics (36 atoms, 200 k-points, 100-point k-mesh for the optics, 318 bands, k·p interpolation between the k-points, spin-polarised): 2.8 min on 16 vCPUs (AMD EPYC).", "r²SCAN single point with independent-particle optics (36 atoms, 200 k-points, 1 k-point for the optics, 62 empty bands, spin-polarised): 1.9 min on 16 vCPUs (AMD EPYC).", "Together these used 4.8 vCPU-hours."]}}